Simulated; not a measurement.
{"formula": "Fe4Ta2O9", "space_group": "Cc", "property": "electric field gradients and quadrupole couplings", "method": {"name": "r²SCAN+U (U = 2.5 eV on Fe)", "program": "dft", "known_error": "In our tests on 74 crystals, none a known magnet or with a U, 83 quadrupole couplings lay typically 10% from the measured ones, but small ones can be far off, and in four salts with nearly degenerate d orbitals Fe's Mössbauer splittings were mostly 1.6 to 3 times too large."}, "notes": ["The gradients are for atoms at rest. Vzz is the tensor's principal value of largest size. A coupling is the size of eQVzz/h, for the isotope's tabulated quadrupole moment Q (Stone, IAEA, INDC(NDS)-0833, 2021). A site's number counts its element's sites in the structure's order.", "Spin–orbit coupling is left out, which can move the gradients at and beside Ta. In our tests it moved some heavy elements' by next to nothing, and Bi's in Bi₂Se₃ by over half.", "The gradients are those of the magnetic state, whose order, uneven filling of the orbitals or slight distortion can give a site a gradient or an asymmetry that the structure's symmetry forbids. Where it makes a site's atoms differ, the largest is given. An NQR line leaves out the hyperfine field of that order, which would split it.", "The remaining notes are on the crystal's structure and ground state.", "In our tests on oxides, the gap in r²SCAN with a U missed measured ones by 0.5 eV on average, and was about as often too wide as too narrow.", "r²SCAN+U can choose the wrong magnetic order, or give one to a crystal that really has none.", "With a U, an order of the d orbitals can distort a crystal far more than it really does."], "caution": "Some of these results are doubtful; see the notes after them.", "values": {"sites": {"Fe1": {"Vzz_1e21_V_per_m2": 16.2, "asymmetry": 0.2}, "Fe2": {"Vzz_1e21_V_per_m2": 17.8, "asymmetry": 0.07}, "Fe3": {"Vzz_1e21_V_per_m2": 17.0, "asymmetry": 0.24}, "Fe4": {"Vzz_1e21_V_per_m2": 18.5, "asymmetry": 0.05}, "Ta1": {"Vzz_1e21_V_per_m2": 12.9, "asymmetry": 0.57, "isotope": "181Ta", "quadrupole_coupling_size_MHz": 986, "highest_NQR_line_MHz": 204}, "Ta2": {"Vzz_1e21_V_per_m2": 13.9, "asymmetry": 0.88, "isotope": "181Ta", "quadrupole_coupling_size_MHz": 1069, "highest_NQR_line_MHz": 210}, "O1": {"Vzz_1e21_V_per_m2": -2.6, "asymmetry": 0.74, "Vzz_axis": "at 56° to its shortest bond (to Ta)", "isotope": "17O", "quadrupole_coupling_size_MHz": 1.61, "highest_NQR_line_MHz": 0.444}, "O2": {"Vzz_1e21_V_per_m2": -2.68, "asymmetry": 0.47, "Vzz_axis": "at 57° to its shortest bond (to Ta)", "isotope": "17O", "quadrupole_coupling_size_MHz": 1.66, "highest_NQR_line_MHz": 0.478}, "O3": {"Vzz_1e21_V_per_m2": -3.25, "asymmetry": 0.18, "Vzz_axis": "at 70° to its shortest bond (to Fe)", "isotope": "17O", "quadrupole_coupling_size_MHz": 2.01, "highest_NQR_line_MHz": 0.599}, "O4": {"Vzz_1e21_V_per_m2": -2.39, "asymmetry": 0.78, "Vzz_axis": "at 52° to its shortest bond (to Ta)", "isotope": "17O", "quadrupole_coupling_size_MHz": 1.48, "highest_NQR_line_MHz": 0.406}, "O5": {"Vzz_1e21_V_per_m2": -3.44, "asymmetry": 0.17, "Vzz_axis": "at 70° to its shortest bond (to Fe)", "isotope": "17O", "quadrupole_coupling_size_MHz": 2.13, "highest_NQR_line_MHz": 0.634}, "O6": {"Vzz_1e21_V_per_m2": -2.36, "asymmetry": 0.55, "Vzz_axis": "at 62° to its shortest bond (to Ta)", "isotope": "17O", "quadrupole_coupling_size_MHz": 1.46, "highest_NQR_line_MHz": 0.416}, "O7": {"Vzz_1e21_V_per_m2": -3.23, "asymmetry": 0.37, "Vzz_axis": "at 64° to its shortest bond (to Ta)", "isotope": "17O", "quadrupole_coupling_size_MHz": 2.0, "highest_NQR_line_MHz": 0.584}, "O8": {"Vzz_1e21_V_per_m2": -2.59, "asymmetry": 0.88, "Vzz_axis": "at 49° to its shortest bond (to Ta)", "isotope": "17O", "quadrupole_coupling_size_MHz": 1.61, "highest_NQR_line_MHz": 0.433}, "O9": {"Vzz_1e21_V_per_m2": -2.38, "asymmetry": 0.92, "Vzz_axis": "at 61° to its shortest bond (to Ta)", "isotope": "17O", "quadrupole_coupling_size_MHz": 1.47, "highest_NQR_line_MHz": 0.395}}}, "structure": {"cell": {"a": 9.067, "b": 5.239, "c": 14.268, "beta": 90.21}, "sites": [["Fe", "4a", 0, 0.0046, 0], ["Fe", "4a", 0.0036, 0.0115, 0.294], ["Fe", "4a", 0.3333, 0.0056, 0.116], ["Fe", "4a", 0.3354, 0.0157, 0.3223], ["Ta", "4a", 0.1636, 0.4914, 0.9515], ["Ta", "4a", 0.1693, 0.482, 0.6651], ["O", "4a", 0.0029, 0.3289, 0.7235], ["O", "4a", 0.0066, 0.3293, 0.3891], ["O", "4a", 0.02, 0.3683, 0.0603], ["O", "4a", 0.1559, 0.1676, 0.8943], ["O", "4a", 0.1615, 0.2082, 0.5555], ["O", "4a", 0.1873, 0.1879, 0.2224], ["O", "4a", 0.3029, 0.3684, 0.059], ["O", "4a", 0.3255, 0.3039, 0.7228], ["O", "4a", 0.3368, 0.3679, 0.3972]], "relaxed_in": "r²SCAN+U (U = 2.5 eV on Fe)", "starting_structure": "a calculated one from the Materials Project"}, "ground_state": {"method": "r²SCAN+U", "program": "dft", "energy_above_hull_meV_per_atom": 3, "magnetic_order": "ferrimagnetic"}, "notes_on_the_results": {"notes": ["By Löwdin's projections, O3's p orbital along the axis of Vzz holds 1.77 electrons, and the two across it 1.69 each on average; O5's p orbital along the axis of Vzz holds 1.77 electrons, and the two across it 1.69 each on average; O7's p orbital along the axis of Vzz holds 1.76 electrons, and the two across it 1.68 each on average. These counts move charge from anions to cations, so they compare only between sites with like neighbours, and to about 0.03 electron. In our tests an imbalance of under 0.2 electron followed the gradient poorly.", "Where the asymmetry is near 1, Vzz's sign and axis say little.", "The remaining notes are on the crystal's structure and ground state.", "The crystal's relaxation began in space group P-3c1 with 30 atoms in the primitive cell, and didn't keep that symmetry.", "The lowest calculated mixture of competing phases rests on the fitted energy of Fe, with which that metal's compounds are usually off by 0.1 eV for each of its atoms, and seldom by over 0.3. Alloys and other metal-rich compounds of Fe are left out in r²SCAN+U, and one of them might lower the mixture.", "Its opposed Fe moments are equal, as in an antiferromagnet, and it counts as ferrimagnetic only because no symmetry relates their sites.", "The electrons with a U may settle in several states, and this is the lowest that a search found in this cell."]}, "run_times": {"this_property": ["r²SCAN+U single point with electric field gradients (30 atoms, 120 k-points, spin-polarised): 60 s on 16 vCPUs (AMD EPYC).", "r²SCAN+U single point (30 atoms, 120 k-points, spin-polarised): 3.1 min on 16 vCPUs (Intel Xeon).", "Together these used 65 vCPU-minutes."]}}